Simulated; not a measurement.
{"formula": "Co2RhBr8", "space_group": "C2/m", "property": "relaxed structure and formation energy", "method": {"name": "r²SCAN+U+rVV10 (U = 2.3 eV on Co)", "program": "dft", "known_error": "On oxides and halides with a U in our tests, it missed measured formation enthalpies by 0.03 eV per atom and volumes by 2% on average. Its competing phases and elements may have used any of our builds. Put on one zero, their energies agreed within 0.13 meV per atom in nine of ten, but about one magnetic run in fifty ended in another state."}, "notes": ["A learned potential took the relaxation's first steps, and DFT finished it. No distortion of lower symmetry was looked for, except any that an order of spins or orbitals brings, so the crystal may be unstable against one.", "The hull is built from a list of measured and predicted phases of these elements, in the same method. Most of those were relaxed by a learned potential and then loosely by DFT, which in a few left the potential's cell as it was.", "The energies of the metals with a U, and of O₂, F₂ and Cl₂, each have a shift that is fitted to measured formation enthalpies.", "The states at the Fermi level are averaged over about 0.1 eV.", "A label such as Br1 counts that element's sites, in the structure's order.", "The formation energy is relative to Co's fitted energy, fcc Rh and solid Br₂.", "Our list of phases has no other structure of this formula, so none was compared.", "r²SCAN+U+rVV10 can choose the wrong magnetic order, or give one to a crystal that really has none."], "caution": "Some of these results are doubtful; see the notes after them.", "structure": {"cell": {"a": 13.498, "b": 7.117, "c": 6.309, "beta": 86.76}, "sites": [["Co", "4i", 0.1592, 0, 0.4077], ["Rh", "2a", 0, 0, 0], ["Br", "4i", 0.1608, 0, 0.7914], ["Br", "4i", 0.3297, 0, 0.314], ["Br", "8j", 0.0684, 0.2449, 0.2338]], "relaxed_in": "r²SCAN+U+rVV10 (U = 2.3 eV on Co)", "before_relaxation": {"source": "a calculated one from the Alexandria database", "space_group": "C2/m", "cell": {"a": 14.065, "b": 8.373, "c": 6.323, "beta": 91.65}, "sites": [["Co", "4i", 0.1598, 0, 0.426], ["Rh", "2a", 0, 0, 0], ["Br", "4i", 0.1529, 0, 0.7979], ["Br", "4i", 0.3176, 0, 0.3523], ["Br", "8j", 0.0733, 0.2075, 0.2424]]}}, "values": {"formation_energy_eV_per_atom": -0.463, "energy_above_hull_meV_per_atom": 112, "band_gap_eV": 0.0, "states_at_fermi_level_per_eV_per_atom": 0.39, "unenhanced_sommerfeld_coefficient_mJ_per_K2_per_mol_of_atoms": 0.93, "density_g_per_cm3": 4.72, "volume_Å3_per_atom": 27.5, "magnetic_order": "antiferromagnetic", "kind_of_order_is_decided_in_this_method": true, "net_moment_μB_per_formula_unit": 0.0, "dimensions_of_bonding": 1, "is_polar": false, "nearest_neighbours_Å": {"Co–Br": 2.34, "Rh–Br": 2.47}, "neighbours": {"Co": "4 Br (1 at 2.34, 1 at 2.42 and 2 at 2.43 Å) [CoBr₄ tetrahedron, angles 92 to 119°]", "Rh": "6 Br (2 at 2.47 and 4 at 2.49 Å) [RhBr₆ octahedron]", "Br1": "1 Co at 2.42 Å and 1 Rh at 2.47 Å (Co–Br–Rh 118°)", "Br2": "1 Co at 2.34 Å", "Br3": "1 Co at 2.43 Å and 1 Rh at 2.49 Å (Co–Br–Rh 89°)"}, "shortest_distances_of_other_pairs_Å": {"Co–Rh": 3.44}, "lowest_mixture_of_other_formulas": [{"formula": "CoBr2", "space_group": "P-3m1", "share_of_atoms": 0.545, "formation_energy_eV_per_atom": -0.679, "structure_is_from": "the Materials Project"}, {"formula": "RhBr3", "space_group": "C2/m", "share_of_atoms": 0.364, "formation_energy_eV_per_atom": -0.563, "structure_is_from": "the Materials Project"}, {"formula": "Br2", "share_of_atoms": 0.091}], "energy_above_that_mixture_meV_per_atom": 112}, "notes_on_the_results": {"notes": ["Through its 4 Br, Co shares an edge with 1 Rh, and a corner with 1 Rh. Through its 6 Br, Rh shares edges with 2 Co, and corners with 2 Co.", "The strongest bonds, judged by their lengths, form chains, and the shortest contact between those is Br–Br at 3.62 Å.", "In its magnetic order, a distortion strains the crystal by up to 0.4% and shifts atoms by up to 0.02 Å, which is averaged out in the structure that is given.", "Occupations of the d shells' natural orbitals, out of 1 for each spin, with U = 2.3 eV on Co: Co, majority 1.00 × 3, 0.99 × 2 and minority 0.99, 0.97, 0.16, 0.13, 0.10.", "The electrons with a U may settle in several states, and this is the lowest that a search found in this cell.", "Its Fermi level lies about 0.3 eV below a gap of about 1.4 eV, with 2 holes between them for every 22 atoms.", "The crystal comes out as a metal with its U, which suits insulators: a U favours moments, and an order of charges or orbitals that would open a gap can be missed."]}, "run_times": {"relaxation_and_ground_state": ["The learned potential PET-OMat, first guess at the structure, which DFT may not use (11 atoms): 7 s on 4 vCPUs (AMD EPYC).", "r²SCAN+U+rVV10 single point, 4 runs (11 atoms): from 18 s (72 k-points, light settings) to 25 s (24 k-points, spin-polarised) on 4 vCPUs (Intel Xeon), summing to 91 s.", "r²SCAN+U+rVV10 single point, 25 runs (spin-polarised, light settings): from 9 s (11 atoms, 48 k-points) to 36 s (22 atoms, 32 k-points) on 16 vCPUs (Intel Xeon), summing to 7.1 min.", "r²SCAN+U+rVV10 search for the lowest filling of the orbitals, 2 runs (spin-polarised, light settings): 73 s (22 atoms, 4 k-points) and 5.6 min (11 atoms, 9 k-points) on 4 vCPUs (Intel Xeon).", "r²SCAN+U+rVV10 relaxation, 7 runs (spin-polarised): from 34 s (11 atoms, 96 k-points, 10 steps) to 2.8 min (22 atoms, 168 k-points, 5 steps) on 16 vCPUs (Intel Xeon), summing to 7.8 min.", "r²SCAN+U+rVV10 single point with band energies (22 atoms, 168 k-points, bands at 238 k-points, spin-polarised): 3.2 min on 16 vCPUs (Intel Xeon).", "Together these used 5.4 vCPU-hours."]}}